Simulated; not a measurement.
{"formula": "Hf2AuC", "space_group": "P6_3/mmc", "property": "optical response and colour of a metal", "method": {"name": "r²SCAN", "program": "dft", "known_error": "In our tests on 21 metals, its reflectance near 633 nm missed the measured one by 4 percentage points in the median, but by 19 to 28 in copper, TiN and AuAl₂, and in an earlier test by 38 in VN."}, "notes": ["The spectrum is that of independent particles, without local fields or spin–orbit coupling. The free electrons' damping isn't calculated, but taken as 0.1 eV. The transitions between bands are smeared by 0.1 eV, and their lifetimes, which would smooth peaks and dips, are left out.", "A reflectance is a flat surface's at normal incidence, and the colour is that of its mirror reflection in daylight. They and ε are means over polarisations. The film is free-standing and has that mean ε, and the sunlight is AM1.5G. The sphere is far smaller than the wavelength, and a value for a range is a mean over photon energy. The dip is the lowest clear local minimum from 390 to 750 nm, and its place is only rough.", "r²SCAN puts the filled d bands of Au too high, so any transitions from them begin too low, in a true metal by some tenths of an eV.", "The lowest plasmon is taken as the first energy at which ε₁ rises through zero with an ε₂ under 2, or under 5 if that zero is sharp. The strongest peak of energy loss can lie far higher. Over 8 eV ε₁ often grazes zero, so the plasmon can be many eV wide, and another zero could have counted. Its energy hasn't been tested against measurement."], "caution": "The crystal's structure or ground state is in some doubt; see the notes after the results.", "structure": {"cell": {"a": 3.281, "c": 14.05}, "sites": [["Hf", "4f", "1/3", "2/3", 0.5912], ["Au", "2c", "1/3", "2/3", 0.25], ["C", "2a", 0, 0, 0]], "relaxed_in": "r²SCAN", "starting_structure": "a calculated one, made by putting other elements into a structure from the Materials Project or the Crystallography Open Database and relaxing it with the learned potential PET-OMat"}, "values": {"unscreened_plasma_energy_of_free_electrons_eV": 4.16, "least_unscreened_plasma_energy_over_polarisations_eV": 3.59, "polarisation_of_plasmon_and_onset": "across c", "lowest_plasmon_eV": 14.65, "interband_onset_eV": null, "reflectance_percent": {"450 nm": 41, "550 nm": 40, "633 nm": 51, "650 nm": 51}, "permittivity_at_633_nm": {"ε1": -1.8, "ε2": 14}, "dip_in_reflectance": {"wavelength_nm": 520, "reflectance_percent": 35}, "interband_ε2": {"0.5 eV": 34, "0.75 eV": 28, "1 eV": 33, "1.25 eV": 21, "1.5 eV": 20, "2 eV": 14, "3 eV": 12, "5 eV": 6.9}, "plasmonic_quality_−ε1/ε2_at_633_nm": 0.12, "colour_CIELAB": {"L*": 71, "a*": 12, "b*": 3, "C*": 12}, "sunlight_absorbed_by_an_opaque_piece_percent": 46, "daylight_through_a_10_nm_film_percent": 40, "width_of_hyperbolic_range_eV": 0.0, "absorption_of_a_small_sphere_in_water_um2_per_um3": {"400 to 700 nm": 18, "700 to 1350 nm": 6.6}, "mean_interband_ε2_from_800_to_2500_nm": 27}, "ground_state": {"method": "r²SCAN", "program": "dft", "energy_above_hull_meV_per_atom": 66, "magnetic_order": "none"}, "notes_on_the_results": {"notes": ["The free electrons' plasma energy is 4.16 eV (4.4 across c and 3.6 along c). The plasmon is given for light polarised across c, where the crystal conducts best. That polarisation's ε₁ first rises through zero at 2.26 eV, but with an ε₂ of 7.0 that is too damped to count as a plasmon. The lowest zero that is sharp, or has little loss, is the plasmon at 14.65 eV.", "Up to 8 eV, the mean ε₂ of the transitions between bands has a local peak of 14 at 2.8 eV. For light polarised across c, the ε₂ of the transitions between bands is already over 1 at 0.3 eV, the lowest energy that is looked at, so no onset is given. A clear window, in which it stays under 1 just above the plasmon, is looked for only where the plasmon lies under 5 eV.", "At 633 nm, by axis, ε is −3.7 + 15i across c and 2.0 + 14i along c. Depending on the polarisation, it reflects 54% across c and 45% along c, a contrast of 9 points.", "Between 0.5 and 5 eV, a small sphere of it in water absorbs with its most prominent peak at 2.22 eV, where its cross-section for each volume is 24 μm² per μm³ and ε is −1.1 + 7.4i for the polarisation that absorbs most. By 5 eV that cross-section has risen further, to 51. The sphere's plasmon needs ε₁ near −3.5 and a small ε₂.", "From 3.64 eV to 4.56 eV, ε₁ is negative for one polarisation and positive for another, and that is the widest of several such stretches. But to count as hyperbolic it has to be larger in size than ε₂ in both, and no such range is 0.05 eV wide. Within that stretch it comes nearest at 4.08 eV, where ε is −1.5 + 9.7i across c and 3.8 + 7.8i along c.", "The remaining notes are on the crystal's structure and ground state.", "Another structure of this formula, one from OQMD in space group Cmcm, lies 61 meV per atom below the crystal."]}, "run_times": {"this_property": ["r²SCAN single point with independent-particle optics (8 atoms, 507 k-points, 136 bands, k·p interpolation between the k-points): 2.0 min on 4 vCPUs (Intel Xeon)."]}}